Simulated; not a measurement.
{"formula": "Ba2ZnMoO6", "space_group": "Fm-3m", "property": "point defect", "of": {"defect": "Mo on Zn's site"}, "method": {"name": "r²SCAN supercell at one k-point, searched from several starting structures in PBEsol, corrected for its size, and set against HSE06's band edges", "program": "VASP 6.6.1, with our DFT code for the band edges and the permittivity, and pydefect 0.10.1 for the correction", "known_error": "This sort of defect wasn't checked systematically, but donors' levels deeper than 0.1 eV were 0.4 eV from measured ones on average, and anion vacancies' 0.6 eV; formation energies were 0.5 eV off for Schottky and Frenkel pairs, nearly all in halides, and a like calculation of neutral oxygen vacancies was 0.8 eV off."}, "notes": ["Where Mo has a partly filled d or f shell, its levels are less sure, since r²SCAN misplaces such a shell.", "Each charge's spin was chosen at a k-point that splits degenerate levels, and in PBEsol unless another came close there, so a higher one may be the true one. Only the nearest neighbours are listed, so longer bonds may be left out. In such a compound of Mo, HSE06's gap may be too wide as well as too narrow, and the levels' depths err with it. The edges' error also passes into the formation energies of charged states, and of those with a shallow or localised carrier.", "The remaining notes are on the crystal's structure and ground state.", "The gap in r²SCAN is typically 20 to 30% too narrow, by our tests."], "structure": {"cell": {"a": 8.111}, "sites": [["Ba", "8c", 0.25, 0.25, 0.25], ["Zn", "4a", 0, 0, 0], ["Mo", "4b", 0.5, 0.5, 0.5], ["O", "24e", 0.2626, 0, 0]], "relaxed_in": "r²SCAN", "starting_structure": "a calculated one from the Materials Cloud three-dimensional crystals database, as copied in the data set Massive Atomic Diversity"}, "values": {"host_band_gap_eV": 3.62, "stable_charges": null, "transition_levels": [{"charges": "+4/+3", "above_valence_band_eV": null, "below_conduction_band_eV": null}, {"charges": "+3/+1", "above_valence_band_eV": null, "below_conduction_band_eV": null}, {"charges": "+1/0", "above_valence_band_eV": null, "below_conduction_band_eV": null}], "formation_energy_with_fermi_level_at_valence_band_top_eV": {"+4": -13.02, "+3": null, "+2": -6.2, "+1": -3.06, "0": null}, "formation_energy_with_fermi_level_in_mid_gap_eV": -5.77, "growth_for_these_energies": {"favours_the_defect": "most", "chemical_potentials_from_elements_at_0_K_eV": {"Mo": -0.61, "Zn": -0.03}, "in_equilibrium_with": ["solid Ba₂MoO₅ (structure by analogy)", "solid BaZn₁₃ from the Materials Project", "solid BaMoO₄ from the Materials Project"]}, "opposite_growth": {"chemical_potentials_from_elements_at_0_K_eV": {"Mo": -7.79, "Zn": -2.17}, "in_equilibrium_with": ["O₂ gas at 1000 K and 1 bar", "solid BaZnO₂ from the Materials Project"], "adds_to_formation_energy_eV": 5.04}, "unpaired_electrons": {"+4": 0, "+3": 1, "+1": 3}, "capture_of_a_carrier": {"charge_before": 1, "captures": "hole", "zero_phonon_line_eV": 3.14, "relaxation_energy_eV": 0.77, "mean_phonon_energy_meV": 59, "huang_rhys_factor": 12.9, "classical_barrier_to_nonradiative_capture_eV": 1.83, "emission_peak_if_radiative_eV": 2.37, "emission_width_at_300_K_eV": 0.56}}, "ground_state": {"method": "r²SCAN", "program": "our DFT code", "energy_above_hull_meV_per_atom": 0, "magnetic_order": "none"}, "notes_on_the_results": {"notes": ["Charges from +4 to −2 were calculated, in a supercell of 60 atoms whose images lie 9.9 Å apart. There, at one mean-value k-point, away from Γ, VASP relaxed 26 defect structures with PBEsol, and then, with r²SCAN, the best at each charge that the defect held. A relaxation stops, often at its first step in the second functional, once it is predicted to gain under 4 meV more in the first or 8 meV in the second, and that gain is counted. One that runs out of steps may have up to 50 meV left. The size correction (after Kumagai and Oba) uses a static permittivity of 39.", "Aligned by the mean electrostatic potential, HSE06's valence-band top lies 0.79 eV below r²SCAN's, and its conduction-band bottom 0.24 eV above r²SCAN's, whose gap is 2.59 eV with the supercell's settings. Unless it is said below, a deep level stays put while those edges move, so its depth changes by that edge's shift.", "The level (+1/0) isn't given: a further electron may well be held like the one before it, but this method can't show how deeply. The charge of +1 may not be stable at all, since the state at a charge of −1 may lie lower.", "At a charge of +4, it has 6 O at 1.93 Å, where Zn had 6 O at 2.13 Å. At a charge of +1, with three unpaired electrons and 63% of the atoms' spin on one Mo, it has 6 O at 2.05 Å, where Zn had 6 O at 2.13 Å. At a charge of −2, it has 6 O at 2.04 Å, where Zn had 6 O at 2.13 Å. At a charge of +3 the defect has the localised electron. 60% of its orbital is on one Mo. The Mo's 6 bonds to O, of 1.93 Å, change by between −0.04 and +0.13 Å.", "At a charge of +1 the defect can capture a hole from the valence-band top, which frees 3.14 eV. The atoms then move, by 1.4 amu^½ Å in mass-weighted distance, and give 0.77 eV to phonons, so the emission peaks at 2.37 eV. Of that relaxation, 0.49 eV is the correction for the cell's size, mostly for the ions' polarisation beyond it. The motion and its forces are only those within the cell. By the forces that set off that motion, the phonons' mean energy is 59 meV, and so the Huang–Rhys factor is 13. That makes the band 0.50 eV wide at half its height in the cold, and 0.56 eV at 300 K. The two states' parabolas cross 1.8 eV up, which is the classical barrier to capture without light. Any error in HSE06's gap passes into these energies. This capture is at the level (+2/+1), 3.14 eV above the valence-band top and 0.49 eV below the conduction-band bottom. That isn't among the levels above, since the state at a charge of +2 misses being stable by 0.23 eV where it comes nearest. In that state, with two unpaired electrons and 65% of the atoms' spin on one Mo, it has 6 O at 1.99 to 2.06 Å, where Zn had 6 O at 2.13 Å. Stiff modes rule the phonons' mean energy, so the Huang–Rhys factor is a lower bound. This isn't the light of a transition within Mo's own d or f shells, which wasn't calculated. The hole is taken from its band's edge, though by this method it first traps itself in this crystal, by 0.49 eV, which would lower the zero-phonon line by as much. In our tests in GaN, this method's emission peaks were 0.15 to 0.9 eV too low.", "These further numbers aren't settled. States at a charge of 0 and −1 aren't counted, since this method can't put a further, loosely held electron on the same footing as the trapped first one. If they are counted, then by r²SCAN's own states, at +4, +3, +2, +1, 0, −1 and −2, without the trapped one, the metastable (−1/−2) lies 0.79 eV below the conduction-band bottom, (+1/−2) lies 0.22 eV below the conduction-band bottom and (+1/0) lies 0.10 eV inside the conduction band. A carrier in a wide orbital is counted from its band edge there, and moves with it from r²SCAN to HSE06. The energy of so spread an electron depends on the cell. At its one k-point, the perfect crystal's lowest empty level lies 0.27 eV above the conduction-band bottom.", "At a charge of −2, but for the move of the conduction-band bottom to HSE06's, electrons are bound hardly more deeply than in the perfect crystal, if at all, and may lie on the host. So that charge isn't counted. An electron traps itself beside it by 0.40 eV, and in the perfect crystal by 0.36 eV, so the defect hardly binds it, and the energy and levels at a charge of +3 aren't counted. Whether a charge more negative than 0 is stable isn't known, since that turns on an energy that this method can't give.", "These numbers aren't settled, and are only for information. The charges that came out stable are +4, +3, +1 and −2. With the Fermi level at the valence-band top, the formation energy came out at −9.79 eV at a charge of +3, 0.55 eV or less at 0 and 7.13 eV at −2. A bound isn't a run's energy, but that of the next charge with a weakly bound carrier added. A localised carrier's energy is from an orbital of the distorted cell without it, and moves with its band edge from r²SCAN to HSE06. Counted from the valence-band top, the runs put the level (+4/+3) at 3.23 eV, the level (+3/+1) at 3.36 eV and the level (+1/−2) at 3.40 eV.", "O₂ is taken as no richer than at 1000 K and 1 bar, and all else is at 0 K. With the Fermi level less than 3.25 eV above the valence-band top its energy is below zero, so it would form until it had pushed the Fermi level back."]}, "run_times": {"this_property": ["Our DFT code, r²SCAN single point (10 atoms, 4×4×4 k-mesh): 4 s on 4 vCPUs (Intel Xeon 6975P-C).", "Our DFT code, HSE06 single point with band energies (10 atoms, 4×4×4 k-mesh, bands at 2 k-points): 24 s on 16 vCPUs (AMD EPYC).", "Our DFT code, r²SCAN single point with band energies (10 atoms, 5×5×5 k-mesh, bands at 4 k-points): 4 s on 4 vCPUs (AMD EPYC).", "Our DFT code, r²SCAN DFPT Γ-point phonons, permittivity and Born charges with their ground state (10 atoms, 5×5×5 k-mesh, further k-points of its own for the field's response): 19 s on 16 vCPUs (AMD EPYC).", "pydefect, finite-size charge corrections, 36 runs: 1 to 3 s each on 4 vCPUs, summing to 74 s.", "Its runs, timed or not, include those on the perfect crystal, and any on an element, but not those behind its hull of competing phases."]}}